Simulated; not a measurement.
{"formula": "K3Li2RuF9", "space_group": "P-3m1", "property": "magnetic ground state among collinear orders", "method": {"name": "r²SCAN", "program": "dft", "known_error": "On insulators without a U in our tests, it told rightly whether a magnet has a net moment or is an antiferromagnet in 124 of 135, missed measured ordered moments by 0.4 μB on average, and gave an order to 9 of 22 that really have none. Its competing phases and elements may have used any of our builds. Put on one zero, their energies agreed within 0.13 meV per atom in nine of ten, but about one magnetic run in fifty ended in another state."}, "notes": ["The moments are spins alone, and a site's is that within a sphere whose radius is about 0.4 of its atom's shortest bond. That holds only a third to three quarters of a 4d or 5d ion's spin.", "A label such as F2 counts that element's sites, in the structure's order."], "caution": "Some of these results are doubtful; see the notes after them.", "values": {"magnetic_order": "ferromagnetic", "kind_of_order_is_decided_in_this_method": false, "net_moment_μB_per_formula_unit": 2.0, "magnetisation_T": 0.12, "site_moments_μB": {"Ru": 1.18, "F2": 0.06}, "list_of_orders": [{"order": "spins opposed in 2/3 of the Ru–Ru pairs at 5.72 Å and none at 7.11 Å", "energy_meV_per_magnetic_atom": -0.3}, {"order": "spins opposed in 2/3 of the Ru–Ru pairs at 5.72 Å and all at 7.11 Å", "energy_meV_per_magnetic_atom": -0.3}, {"order": "parallel spins", "energy_meV_per_magnetic_atom": 0}, {"order": "spins opposed in none of the Ru–Ru pairs at 5.72 Å and all at 7.11 Å", "energy_meV_per_magnetic_atom": 0.0}]}, "structure": {"cell": {"a": 5.717, "c": 7.113}, "sites": [["K", "1a", 0, 0, 0], ["K", "2d", "1/3", "2/3", 0.2967], ["Li", "2d", "1/3", "2/3", 0.8848], ["Ru", "1b", 0, 0, 0.5], ["F", "3e", 0.5, 0, 0], ["F", "6i", 0.1615, 0.8385, 0.6506]], "relaxed_in": "r²SCAN", "starting_structure": "a calculated one from the Alexandria database"}, "ground_state": {"method": "r²SCAN", "program": "dft", "energy_above_hull_meV_per_atom": 22}, "notes_on_the_results": {"notes": ["By their coarse meshes of k-points, the list's energies can be several meV off.", "The lowest orders that were compared lie within 1 meV per magnetic atom of each other, so in this method the crystal would order only below about 10 K, if at all, unless other pairs of spins couple more strongly.", "The magnetic order is undecided, since the lowest states are too close to rank with confidence. One of them has opposed spins and no net moment, and the values are for another.", "No state is clearly lower than this one, of those found from five collinear starts. The list's distances and energies, per Ru, are from rougher runs with fewer k-points, on the structure relaxed from parallel spins. With the full k-points, and relaxed only where that promised a gain, the best other state lies 0.3 meV per Ru lower. That is so slight that parallel spins are shown by convention. The list leaves out the state without moments, which lies at +1001.", "Without a U, the gap in r²SCAN of a compound with moments on an open d shell can be several times too narrow.", "The ground state leaves out spin–orbit coupling, which is strong on Ru, and can change or remove the moments, and with them the order and any gap."]}}